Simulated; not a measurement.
{"formula": "Zr3SnO8", "space_group": "I-42m", "property": "spin–orbit splittings at the band edges", "method": {"name": "r²SCAN with spin–orbit coupling", "program": "dft", "known_error": "In our tests on 11 semiconductors with no atom heavier than tellurium, r²SCAN's split-off energies were typically 5% under the measured ones (in Carrier and Wei, arXiv:cond-mat/0403409), while its gaps are usually too narrow, and its spin splittings have had only one test against measurement (Sakano et al., arXiv:1205.3005)."}, "notes": ["The bands, and so the gap, were made self-consistent with spin–orbit coupling, with no atom moved.", "Coordinates of k are in the reciprocal axes of the conventional cell.", "The remaining notes are on the crystal's structure and ground state.", "The gap in r²SCAN is typically 20 to 30% too narrow, by our tests."], "structure": {"cell": {"a": 5.094, "c": 10.541}, "sites": [["Zr", "2a", 0, 0, 0], ["Zr", "4d", 0, 0.5, 0.25], ["Sn", "2b", 0, 0, 0.5], ["O", "8i", 0.2197, 0.2197, 0.1557], ["O", "8i", 0.2358, 0.2358, 0.4041]], "relaxed_in": "r²SCAN", "starting_structure": "a calculated one from the Alexandria database"}, "values": {"r²SCAN_gap_without_the_coupling_eV": 4.46, "r²SCAN_gap_with_the_coupling_eV": 4.46, "valence_top_at": "zone-boundary point k = (0, 0, 1)", "conduction_bottom_at": "Γ", "valence_spin_splitting_meV": 0, "conduction_spin_splitting_meV": 0, "conduction_spin_splitting_coefficient_α_eV_Å": "under 0.05"}, "ground_state": {"method": "r²SCAN", "program": "dft", "energy_above_hull_meV_per_atom": 54, "magnetic_order": "none"}, "notes_on_the_results": {"notes": ["Without the coupling, neither edge is a threefold level that lies clear of the other bands, so no split-off energy is given.", "Spins at the valence edge: the band's two branches lie within 1 meV of each other. At the zone-boundary point k = (0, 0, 1) the level is fourfold, or nearly, so no one linear coefficient describes it.", "Spins at the conduction edge: the band's two branches lie within 1 meV of each other. Near Γ they have no splitting that is linear in k, or one with a coefficient under 0.05 eV Å."]}, "run_times": {"this_property": ["r²SCAN+SOC single point with band energies (12 atoms, 75 k-points, with a search for the band edges over many further k-points): 17 s on 16 vCPUs (AMD EPYC)."]}}